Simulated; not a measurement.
{"formula": "BaMnAsF", "space_group": "P4/nmm", "property": "band gap and magnetic moments under pressure", "method": {"name": "r²SCAN, from cells of slightly less and more volume with the shape and atoms relaxed, at 0 K", "program": "dft", "known_error": "In our tests of r²SCAN on nine mostly stiff crystals without moments, the gap's dE/d ln V was on average 1.0 eV from the measured one and its dE/dP 7 meV per GPa, though a soft crystal's error per GPa can be many times that, and those tests say nothing of a magnet's slopes."}, "notes": ["The remaining notes are on the crystal's structure and ground state.", "r²SCAN can choose the wrong magnetic order, or give one to a crystal that really has none."], "caution": "The crystal's structure or ground state is in some doubt; see the notes after the results.", "values": {"gap_slope_with_pressure_meV_per_GPa": -22.2, "gap_slope_with_log_volume_eV": 1.18, "least_direct_gap_slope_with_log_volume_eV": 1.09, "log_moment_slope_with_log_volume": 0.27, "hydrostatic_bulk_modulus_GPa": 53.3}, "structure": {"origin_choice": 2, "cell": {"a": 4.266, "c": 9.606}, "sites": [["Ba", "2c", 0.25, 0.25, 0.3391], ["Mn", "2a", 0.75, 0.25, 0], ["As", "2c", 0.25, 0.25, 0.8492], ["F", "2b", 0.75, 0.25, 0.5]], "relaxed_in": "r²SCAN", "starting_structure": "a calculated one from the Open Quantum Materials Database"}, "ground_state": {"method": "r²SCAN", "program": "dft", "energy_above_hull_meV_per_atom": 0, "band_gap_eV": 1.3, "magnetic_order": "antiferromagnetic"}, "notes_on_the_results": {"notes": ["With 2% less and more volume (steps of 0.02 in ln V), and the shape and atoms relaxed, in the same magnetic order, the pressure changes by +1.11 and −1.02 GPa, which is a bulk modulus of 53.3 GPa. Each 1% of volume changes a by 0.30% and c by 0.39%.", "The r²SCAN gap changes by −24 meV when squeezed and by +23 meV when stretched, so dE/d ln V is 1.18 eV and dE/dP is −22.2 meV per GPa.", "The least direct gap changes by −22 meV when squeezed and by +21 meV when stretched, so its dE/d ln V is 1.09 eV and its dE/dP is −20.5 meV per GPa.", "The integral of the spin density's size, which is 1.13 μB per atom, changes by −0.56% when squeezed and by +0.53% when stretched, so d ln m/d ln V is 0.27.", "The remaining notes are on the crystal's structure and ground state.", "Without a U, the gap in r²SCAN of a compound with moments on an open d shell can be several times too narrow."]}, "run_times": {"this_property": ["r²SCAN relaxation in a fixed cell, 5 runs (8 atoms, 216 k-points, spin-polarised): from 11 s (1 step) to 19 s (3 steps) on 16 vCPUs (AMD EPYC), summing to 74 s.", "r²SCAN single point with band energies, 3 runs (8 atoms, 216 k-points, bands at 30 k-points, spin-polarised): 24 to 29 s each on 4 vCPUs (AMD EPYC), summing to 79 s.", "Together these used 25 vCPU-minutes."]}}